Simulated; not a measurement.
{"material": "amorphous Al₅₇Si₄₃ oxide", "nominal_atomic_percent": {"Al": 20.99, "O": 63.17, "Si": 15.84}, "how_its_cells_were_made": "The learned potential PET-MAD-S 1.6 cooled 6 melts of about 101 atoms (starting temperature 3700 to 4400 K) at 82 to 97 K/ps, with its pressure corrected to DFT's, to 45% of their starting temperature, and then to 300 K in a few ps. VASP, in r²SCAN+rVV10 without spin, then relaxed each glass's atoms and volume at 0 K. Springs kept the hot anions from pairing. So fast a quench leaves more disorder than a real glass has, and the composition may really crystallise or unmix.", "cell": "Number 5 of 6. One cell's values scatter about the glass's.", "atoms_in_the_cell": {"Al": 22, "O": 65, "Si": 16}, "structure": {"method": "A learned potential's quench, last relaxed in r²SCAN+rVV10 by our DFT code.", "cubic_cell_side_angstrom": 10.89, "positions_angstrom": {"Al": [[2.3, 1.54, 5.03], [1.02, 5.4, 3.22], [10.18, 0.01, 8.7], [7.27, 10.75, 1.44], [4.43, 0.28, 0.2], [0.5, 6.97, 0.4], [4.46, 9.85, 2.57], [2.97, 8.74, 10.68], [8.59, 6.42, 1.7], [6.2, 1.73, 9.89], [6.03, 7.12, 3.86], [6.01, 8.03, 1.32], [9.52, 9.15, 6.73], [2.53, 10.51, 8.64], [8.56, 3.92, 10.57], [7.2, 6.4, 9.85], [3.2, 3.16, 10.09], [2.65, 6.6, 6.5], [7.82, 1.02, 6.52], [0.96, 3.71, 0.84], [0.97, 2.42, 8.53], [6.29, 10.42, 4.53]], "O": [[2.16, 8.77, 8.91], [3.93, 10.7, 7.65], [6.22, 0.43, 0.19], [1.04, 2.45, 5.75], [6.19, 10.47, 2.79], [2.72, 9.16, 3.08], [2.66, 2.92, 1.05], [4.1, 4.64, 10.02], [0.98, 5.47, 1.11], [10.04, 1.91, 8.77], [0.03, 3.79, 7.43], [4.43, 1.85, 10.15], [2.27, 1.66, 3.35], [2.99, 8.05, 5.5], [5.99, 9.04, 7.52], [4.46, 3.21, 2.92], [4.56, 9.3, 0.77], [6.16, 0.29, 6.13], [5.75, 6.84, 10.86], [0.32, 9.79, 2.85], [2.71, 5.11, 3.58], [10.39, 0.89, 4.22], [8.07, 5.52, 0.26], [6.13, 6.61, 6.2], [1.3, 3.22, 10.06], [4.95, 4.16, 6.99], [9.85, 3.44, 0.83], [3.21, 7.04, 10.62], [2.4, 4.64, 6.37], [6.58, 8.65, 4.92], [0.27, 7.05, 9.61], [4.01, 0.7, 1.87], [4.35, 5.48, 1.58], [1.47, 8.47, 0.87], [8.69, 0.53, 2.13], [3.68, 2.21, 5.82], [7.51, 9.09, 0.81], [5.03, 8.13, 2.82], [8.97, 4.34, 8.95], [8.33, 7.96, 6.77], [0.51, 3.63, 2.66], [3.98, 6.49, 7.57], [9.54, 10.07, 10.19], [8.39, 2.63, 6.83], [2.98, 10.53, 10.33], [7.88, 0.66, 4.67], [5.3, 5.55, 4.0], [6.41, 0.76, 8.43], [7.2, 7.09, 2.47], [0.3, 5.02, 4.88], [8.15, 7.81, 9.59], [8.98, 10.78, 7.27], [0.85, 7.18, 3.09], [1.09, 0.59, 8.42], [9.69, 7.67, 0.88], [4.36, 10.25, 4.47], [2.79, 2.86, 8.2], [7.27, 2.86, 10.46], [9.44, 5.32, 2.71], [6.42, 5.67, 8.54], [8.87, 2.82, 3.36], [1.77, 10.55, 5.07], [1.11, 7.0, 7.14], [10.31, 9.28, 5.22], [10.71, 9.15, 8.01]], "Si": [[1.29, 8.56, 2.49], [0.18, 10.34, 4.35], [0.84, 7.91, 8.41], [8.94, 1.21, 3.54], [5.36, 5.7, 7.38], [4.3, 5.93, 0.05], [3.37, 2.16, 2.33], [9.79, 3.78, 2.46], [6.78, 8.07, 6.47], [9.4, 3.2, 7.94], [3.0, 9.4, 4.72], [0.84, 4.03, 5.97], [8.82, 8.72, 10.71], [5.52, 10.62, 7.54], [4.2, 4.85, 3.06], [3.53, 3.42, 6.84]]}}, "density": {"method": "The volume that VASP's r²SCAN+rVV10 gave after the learned potential's quench.", "known_error": "It was 4% from the measured density (root mean square) in 45 oxide glasses and dense films.", "g_per_cm3": 2.68}, "thermal_conductivity": {"method": "Calculated by the harmonic theory of Allen and Feldman, in r²SCAN+rVV10 without spin, by our plane-wave PAW DFT code. That relaxed the cell's atoms again at its volume, to 0.003 eV/Å, and found its force constants by perturbation theory, at 500 eV and Γ. They were interpolated to 4×4×4 wavevectors, with the long-ranged forces of the Born charges. A mode's diffusivity sums its couplings to the others by the heat flux, and we gave that sum's delta function a Gaussian's standard deviation of 1.5 meV, which is four spacings of the lower half of the modes. The modes have Bose–Einstein statistics, and the structure is frozen at every temperature. Anharmonicity, the long free paths of sound waves, any electrons' heat and a film's interfaces are left out.", "known_error": "It usually reads low, and it failed its check on films. For about 55 bulk oxide glasses at room temperature, it gave a median 0.8 of the measured value, and 0.65 to 1.1 for eight in ten. About a quarter of those were measured as diffusivities, which we multiplied by our own heat capacities. For 19 oxide and nitride films the median was 0.8 too, but that range was 0.5 to 1.6, and it predicted the changes between one laboratory's films no better than assuming none. In–Zn and In–Ga–Zn oxides read 0.45 to 0.75, and no oxide of Hf or Zr could be checked. Other temperatures are nearly unchecked, and the cold values can be much lower still, as Si₃N₄'s was at 100 K.", "at_300_k_w_per_m_k": 1.03, "along_x_y_and_z_at_300_k_w_per_m_k": [1.01, 1.02, 1.06], "by_temperature_w_per_m_k": {"100 K": 0.448, "150 K": 0.664, "200 K": 0.823, "250 K": 0.94, "300 K": 1.03, "400 K": 1.14, "500 K": 1.22, "600 K": 1.26}}, "dielectric_response": {"method": "Perturbation theory in r²SCAN+rVV10 by our DFT code, on a shifted 2×2×2 mesh, with the ions' part from the harmonic modes at Γ. One soft mode can dominate that part in a cell.", "known_error": "These weren't themselves checked against measurements. In 356 oxide cells both constants were a median 2% above those of a method in VASP, whose static constant erred by about 25% against measured oxides. That one was 1.6 to 1.8 times too high for five of nine films with much La or Zr, and only 0.4 to 0.6 of the four highest measured constants, those of Nb₂O₅, SrTa₂O₆, LaLuO₃ and a bismuth borate.", "electronic_dielectric_constant": 2.46, "static_dielectric_constant": 6.02, "mean_born_charges_e": {"Al": 2.74, "O": -1.69, "Si": 3.1}}, "run_times": ["r²SCAN+rVV10 relaxation, perturbation theory with a field and Allen–Feldman sums in our DFT code (103 atoms): 374 s on 16 vCPUs (AMD EPYC)."]}